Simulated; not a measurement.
{"formula": "LaFe2Al3", "space_group": "P6/mmm", "property": "plasma frequency and Fermi velocity", "method": {"name": "r²SCAN", "program": "The DFT code and BoltzTraP2 26.3.1", "known_error": "In our tests on 28 metals, its plasma frequencies missed the measured ones by 13% in the median and were mostly too high, most of all in the magnets Fe and FeSn, at 1.7 and 2.6 times the measured."}, "notes": ["BoltzTraP2 interpolated the bands from 396 irreducible k-points. The sums over the Fermi surface are at 300 K, without spin–orbit coupling. The plasma frequency is Drude's, unscreened. All electrons are taken to have one mean free path λ, which isn't calculated. Correlations that make electrons heavier are left out.", "These are the figures of the magnetic order that is given, and can change much with that order.", "The remaining notes are on the crystal's structure and ground state.", "r²SCAN puts the magnetic metals Cr, Fe and Co too low in energy beside many of their compounds, so one that has been made can seem unstable, most of all where that element is among its competing phases.", "r²SCAN can give a metal moments that are too large, or that the real one lacks, and can choose the wrong order."], "caution": "The crystal's structure or ground state is in some doubt; see the notes after the results.", "structure": {"cell": {"a": 5.518, "c": 4.071}, "sites": [["La", "1a", 0, 0, 0], ["Fe", "2c", "1/3", "2/3", 0], ["Al", "3g", 0.5, 0, 0.5]], "relaxed_in": "r²SCAN", "starting_structure": "a calculated one from the Alexandria database"}, "values": {"plasma_frequency_eV": 3.81, "rms_fermi_velocity_1e5_m_per_s": 4.13, "resistivity_times_mean_free_path_1e-16_ohm_m2": 16.8, "lowest_plasma_frequency_eV": 3.77, "highest_plasma_frequency_eV": 3.84, "resistivity_times_mean_free_path_along_best_axis_1e-16_ohm_m2": 15.2, "resistivity_times_mean_free_path_along_worst_axis_1e-16_ohm_m2": 17.8, "spin_polarisation_of_current_percent": 51}, "ground_state": {"method": "r²SCAN", "program": "dft", "energy_above_hull_meV_per_atom": 119, "magnetic_order": "ferromagnetic", "kind_of_order_is_decided_in_this_method": false}, "notes_on_the_results": {"notes": ["The plasma frequency is 3.84 eV in the ab plane and 3.77 along c, with a root mean square of 3.81.", "The resistivity times λ is 17.8 × 10⁻¹⁶ Ω m² in the ab plane and 15.2 along c, with a harmonic mean of 16.8.", "The mean plasma frequency is 3.31 eV for the majority spin and 1.90 eV for the minority spin, which add in squares. In these sums the two spins have 0.15 and 0.44 states per eV and atom, with root-mean-square velocities of 7.19 and 2.37 × 10⁵ m/s. With one relaxation time, the current's spin polarisation is 51%, in favour of the majority spin.", "The remaining notes are on the crystal's structure and ground state.", "Another structure of this formula, one built by analogy with a form of LaNi₂Al₃, in space group Cmcm, lies 68 meV per atom below the crystal.", "The magnetic order is undecided, since the states that were compared may fill their orbitals differently."]}, "run_times": {"this_property": ["r²SCAN single point with band energies (6 atoms, 972 k-points, bands at 84 k-points, spin-polarised): 25 s on 4 vCPUs (Intel Xeon).", "r²SCAN single point with band energies, 4 runs (6 atoms, 972 k-points, spin-polarised): from 6 s (bands at 171 k-points) to 11 s (bands at 320 k-points) on 16 vCPUs, summing to 33 s.", "BoltzTraP2, band interpolation and Boltzmann transport, 3 runs (6 atoms, 10 bands): from 16 s (171 irreducible k-points) to 17 s (84 irreducible k-points) on 4 vCPUs (Intel Xeon), summing to 49 s.", "Together these used 14 vCPU-minutes."]}}